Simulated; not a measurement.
{"formula": "MnSO4", "space_group": "Cmcm", "property": "magnetic ordering temperature, exchange couplings and magnons", "method": {"name": "r²SCAN+U (U = 1.7 eV on Mn) fit to collinear orders' energies, with a classical Monte Carlo", "program": "The DFT code and UppASD 6.0.2", "known_error": "On oxides and fluorides with a U it was mostly too low, and came within a quarter of the measured ordering temperature for 7 of 9 in our first test but only 1 of 11 in a second, where it gave 0.1 to 2 times the measured one, and it was far too high for a ferromagnetic iodide."}, "notes": ["These values belong to the calculated collinear order, which may well not be the real one, and another order would have others.", "The couplings are from the energies of collinear orders, with the relaxed crystal held. 15 runs were made, in cells of up to 24 atoms. The k-meshes have 30 to 60 points.", "The model leaves out anisotropy, which can hold a collinear order against a small gain.", "The Curie–Weiss temperature is much rougher than an ordering temperature, and can have the wrong sign where couplings compete.", "A coupling's neighbours are the number of such pairs that an atom of its first site has, on average.", "With the same couplings, quantum spins S would have mean-field and Curie–Weiss temperatures (S + 1)/S times as large as these classical ones.", "With a U the couplings and magnons may still be too strong. Classical spins order too low, which can hide that in the temperature.", "The remaining notes are on the crystal's structure and ground state.", "In our tests on oxides of divalent Mn or Ni, the gap in r²SCAN with a U was mostly too narrow, by up to 1.8 eV.", "r²SCAN+U can choose the wrong magnetic order, or give one to a crystal that really has none."], "caution": "Some of these results are doubtful; see the notes after them.", "values": {"neel_temperature_K": null, "mean_field_temperature_K": null, "curie_weiss_temperature_K": -24, "model_keeps_the_order": false, "magnon_bandwidth_meV": null, "mean_spins_with_what_they_induce_μB": {"Mn": 5.0}, "chief_couplings": [{"pair": "Mn–Mn", "distance_Å": 3.41, "neighbours": 2, "spins": "opposed", "J_meV": -0.31}, {"pair": "Mn–Mn", "distance_Å": 4.83, "neighbours": 4, "spins": "parallel", "J_meV": 0.02}, {"pair": "Mn–Mn", "distance_Å": 5.29, "neighbours": 2, "spins": "parallel", "J_meV": -0.74}, {"pair": "Mn–Mn", "distance_Å": 5.91, "neighbours": 8, "spins": "opposed", "J_meV": -0.5}, {"pair": "Mn–Mn", "distance_Å": 6.29, "neighbours": 4, "spins": "opposed", "J_meV": -0.04}, {"pair": "Mn–Mn", "distance_Å": 6.83, "neighbours": 2, "spins": "parallel", "J_meV": -0.01}]}, "measured": ["The measured magnetic order is antiferromagnetic, in a cycloidal spiral, at 4.2 K, by neutron diffraction, on a polycrystal (Will et al., Journal of Applied Physics, 1965).", "The measured Néel temperature is 11.5 K, by magnetic susceptibility, on a powder (Allain et al., Journal of Applied Physics, 1968).", "A real order can be non-collinear, or repeat over a longer distance than any of the few arrangements that are calculated.", "Measured: Curie-Weiss temperature -24 K (magnetic susceptibility).", "Measured: Curie-Weiss temperature -24 K (anhydrous, Curie-Weiss fit to susceptibility)."], "structure": {"cell": {"a": 5.287, "b": 8.078, "c": 6.827}, "sites": [["Mn", "4a", 0, 0, 0], ["S", "4c", 0, 0.3535, 0.25], ["O", "8f", 0, 0.2543, 0.0711], ["O", "8g", 0.2301, 0.4621, 0.25]], "relaxed_in": "r²SCAN+U (U = 1.7 eV on Mn)", "starting_structure": "a measured one from the Crystallography Open Database"}, "ground_state": {"method": "r²SCAN+U", "program": "dft", "energy_above_hull_meV_per_atom": 0, "magnetic_order": "antiferromagnetic"}, "notes_on_the_results": {"notes": ["They are fitted to E = −Σ J e·e over pairs of unit vectors, so a positive J favours parallel spins. There are 6 couplings, out to 6.8 Å, which take in those of longer bonds. The fit misses the energies by 0.00 meV per spin, where those energies span 4.8 meV per spin.", "All of one atom's couplings add up to: Mn +3.40 meV. In such a sum each counts as positive where it favours this order. In the model, parallel spins lie 4.8 meV per spin above this order, with the structure held.", "Cooled in UppASD, the model ends in a spiral or canted state, 0.06 meV per spin below this order. That gain is 3.5% of the cooled state's energy. In that state the Mn–Mn pairs at 5.29 Å that are parallel in this order have a mean cosine of +0.17, and the Mn–Mn pairs at 5.91 Å that are opposed in this order have a mean cosine of −0.77.", "In a classical Monte Carlo (UppASD) the cooled state orders at 9.2 K, against 14 K in mean field. Since that state isn't the collinear order that was calculated, neither of its temperatures is given as a value.", "The remaining notes are on the crystal's structure and ground state.", "In rougher runs, whose k-points may differ, another magnetic order has nearly the lowest one's energy, and a gap in r²SCAN+U that is about 0.6 eV narrower."]}, "run_times": {"this_property": ["r²SCAN+U single point, 13 runs (spin-polarised): from 8 s (12 atoms, 60 k-points) to 49 s (24 atoms, 36 k-points) on 4 vCPUs, summing to 4.8 min.", "r²SCAN+U single point, 2 runs (24 atoms, 45 k-points, spin-polarised): 10 s each on 16 vCPUs (AMD EPYC).", "UppASD, classical Heisenberg Monte Carlo temperature scan with the model's ground state (2 spins and 22 couplings per cell, supercells of some thousands of spins): 37 s on 16 vCPUs (AMD EPYC).", "Together these used 35 vCPU-minutes."]}}